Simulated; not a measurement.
{"formula": "SrNiPdP2", "space_group": "I-4m2", "property": "relaxed structure and formation energy", "method": {"name": "r²SCAN", "program": "dft", "known_error": "On compounds other than oxides and halides in our tests, it missed measured formation enthalpies by 0.06 eV per atom and volumes by 1.6% on average. Its competing phases and elements may have used any of our builds. Put on one zero, their energies agreed within 0.13 meV per atom in nine of ten, but about one magnetic run in fifty ended in another state."}, "notes": ["A learned potential took the relaxation's first steps, and DFT finished it. No distortion of lower symmetry was looked for, except any that an order of spins or orbitals brings, so the crystal may be unstable against one.", "The hull is built from a list of measured and predicted phases of these elements, in the same method. Most of those were relaxed by a learned potential and then loosely by DFT, which in a few left the potential's cell as it was.", "In our tests the cohesive energies of 22 transition metals missed by 0.4 eV per atom on average, and a compound carries its elements' errors in proportion.", "The states at the Fermi level are averaged over about 0.1 eV.", "Our list of phases has no other structure of this formula, so none was compared."], "structure": {"cell": {"a": 4.135, "c": 9.662}, "sites": [["Sr", "2a", 0, 0, 0], ["Ni", "2c", 0, 0.5, 0.25], ["Pd", "2d", 0, 0.5, 0.75], ["P", "4e", 0, 0, 0.3791]], "relaxed_in": "r²SCAN", "before_relaxation": {"source": "a calculated one from the Open Quantum Materials Database", "space_group": "I-4m2", "cell": {"a": 4.156, "c": 9.704}, "sites": [["Sr", "2a", 0, 0, 0], ["Ni", "2c", 0, 0.5, 0.25], ["Pd", "2d", 0, 0.5, 0.75], ["P", "4e", 0, 0, 0.3795]]}}, "values": {"formation_energy_eV_per_atom": -0.821, "energy_above_hull_meV_per_atom": 81, "cohesive_energy_eV_per_atom": 4.29, "band_gap_eV": 0.0, "states_at_fermi_level_per_eV_per_atom": 0.42, "unenhanced_sommerfeld_coefficient_mJ_per_K2_per_mol_of_atoms": 1.0, "density_g_per_cm3": 6.33, "volume_Å3_per_atom": 16.52, "magnetic_order": "none", "dimensions_of_bonding": 3, "is_polar": false, "nearest_neighbours_Å": {"P–P": 2.34, "Ni–P": 2.41, "Pd–P": 2.41, "Sr–P": 3.15}, "neighbours": {"Sr": "8 P at 3.15 Å [2 more P at 3.66 Å]", "Ni": "4 P at 2.41 Å and 4 Pd at 2.92 Å [NiP₄ tetrahedron, angles 105 to 118°]", "Pd": "4 P at 2.41 Å and 4 Ni at 2.92 Å [PdP₄ tetrahedron, angles 105 to 118°]", "P": "1 P at 2.34 Å, 2 Ni at 2.41 Å, 2 Pd at 2.41 Å and 4 Sr at 3.15 Å"}, "shortest_distances_of_other_pairs_Å": {"Sr–Ni": 3.18, "Sr–Pd": 3.18}, "lowest_mixture_of_other_formulas": [{"formula": "Sr3Pd4P4", "space_group": "Pmmm", "share_of_atoms": 0.528, "formation_energy_eV_per_atom": -1.043, "structure_is_from": "OQMD"}, {"formula": "SrNi9P5", "space_group": "P6_3/mmc", "share_of_atoms": 0.24, "formation_energy_eV_per_atom": -0.701, "structure_is_from": "the Materials Project"}, {"formula": "SrNi2P4", "space_group": "Fddd", "share_of_atoms": 0.196, "formation_energy_eV_per_atom": -0.732, "structure_is_from": "the Materials Project"}, {"formula": "Sr3Pd2P4", "space_group": "C2/m", "share_of_atoms": 0.036, "formation_energy_eV_per_atom": -1.087, "structure_is_from": "Alexandria"}], "energy_above_that_mixture_meV_per_atom": 81}, "notes_on_the_results": {"notes": ["Through its 8 P, Sr shares faces with 4 Sr, edges with 4 Sr, 4 Ni and 4 Pd, and corners with 8 Ni and 8 Pd. Through its 4 P, Ni shares edges with 4 Sr and 4 Pd, and corners with 8 Sr and 4 Ni (Ni–P–Ni 118°). Through its 4 P, Pd shares edges with 4 Sr and 4 Ni, and corners with 8 Sr and 4 Pd (Pd–P–Pd 118°).", "The formation energy is relative to fcc Sr (ferromagnetic in r²SCAN, unlike the real metal; the moments lower that metal by about 8 meV per Sr atom), ferromagnetic fcc Ni, fcc Pd (ferromagnetic in r²SCAN, unlike the real metal; the moments lower that metal by about 10 meV per Pd atom) and black P (measured enthalpies usually start from red P or else from white P, which lies higher).", "No lower state came from starting with parallel or opposed spins."]}, "run_times": {"relaxation_and_ground_state": ["The learned potential PET-OMat, first guess at the structure, which DFT may not use (5 atoms): 10 s on 4 vCPUs (AMD EPYC).", "r²SCAN single point, 11 runs: from 6 s (5 atoms, 392 k-points, light settings) to 29 s (10 atoms, 216 k-points, spin-polarised, light settings) on 4 vCPUs (AMD EPYC), summing to 2.0 min.", "r²SCAN single point (10 atoms, 256 k-points, spin-polarised, light settings): 15 s on 16 vCPUs (AMD EPYC).", "r²SCAN relaxation, 2 runs (5 atoms, 4 steps): 12 s (512 k-points) and 18 s (1,125 k-points) on 4 vCPUs (AMD EPYC).", "r²SCAN single point with band energies (5 atoms, 512 k-points, bands at 284 k-points): 25 s on 4 vCPUs (AMD EPYC).", "Together these used 16 vCPU-minutes."]}}